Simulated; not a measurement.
{"formula": "SrGeO3", "space_group": "C2/c", "property": "core-level binding energy in X-ray photoemission", "of": {"line": "Sr 3d5/2"}, "method": {"name": "HSE06 without the valence electrons' spin–orbit coupling, with a core electron taken out of one atom in a supercell of 90 atoms, and the valence electrons relaxed (ΔSCF)", "program": "dft", "known_error": "In our tests without moments, this calculation in HSE06 put 15 measured lines of elements past Ti too low by 0.4 to 2.8 eV, so only differences between one element's crystals should be set against measurements."}, "notes": ["The hole leaves the supercell charged. The DFT code adds 0.64 eV for its periodic images, with the electrons' permittivity of 2.8 to 3.0 that it gives in r²SCAN.", "Counted from the valence band's top, an energy tells as much of that top as of the atom's charge, and a spectrum that is counted from the Fermi level would lie higher.", "The sites of Sr are numbered as the structure lists them, and a value without a site is the mean over its atoms.", "The energies are the calculation's own, with no measured line to set their scale. In the supercell, the DFT code's search for a lower state of the electrons was off. Satellites, vibrations and surfaces are left out.", "The remaining notes are on the crystal's structure and ground state.", "The gap in r²SCAN is typically 20 to 30% too narrow, by our tests."], "values": {"binding_energy_from_the_valence_band_top_eV": 129.14, "binding_energy_from_the_valence_band_top_by_site_eV": {"Sr1": 129.21, "Sr2": 129.12}, "counted_from": "the valence band's top"}, "structure": {"cell": {"a": 12.562, "b": 7.273, "c": 11.265, "beta": 111.34}, "sites": [["Sr", "4c", 0.25, 0.25, 0], ["Sr", "8f", 0.0858, 0.2437, 0.4993], ["Ge", "4e", 0, 0.8433, 0.25], ["Ge", "8f", 0.1295, 0.4525, 0.2463], ["O", "4e", 0, 0.3504, 0.25], ["O", "8f", 0.0506, 0.0612, 0.899], ["O", "8f", 0.1161, 0.3011, 0.7486], ["O", "8f", 0.1251, 0.4066, 0.0951], ["O", "8f", 0.2276, 0.4038, 0.3944]], "relaxed_in": "r²SCAN", "starting_structure": "a measured one from the Crystallography Open Database"}, "ground_state": {"method": "r²SCAN", "program": "dft", "energy_above_hull_meV_per_atom": 0, "magnetic_order": "none"}, "notes_on_the_results": {"notes": ["The same calculation in plain r²SCAN gives a mean of 131.29 eV. Part of that difference is the core's own, and alike in all of the element's crystals."]}, "run_times": {"this_property": ["HSE06 single point (30 atoms, 15 k-points): 95 s on 16 vCPUs (AMD EPYC).", "r²SCAN DFPT permittivity and Born charges with their ground state (30 atoms, 24 k-points, 96-point k-mesh for the field's response in a reduced basis): 8.4 min on 16 vCPUs (AMD EPYC).", "pydefect, image-charge correction: 2 s on 4 vCPUs (Intel Xeon).", "HSE06 ΔSCF core-level binding energy from a ground state and a spin-polarised core-hole run, 2 runs (90 atoms, 5 k-points): 40 to 53 min each on 32 vCPUs.", "r²SCAN single point (30 atoms, 15 k-points): 8 s on 4 vCPUs (AMD EPYC).", "r²SCAN ΔSCF core-level binding energy from a ground state and a spin-polarised core-hole run, 2 runs (90 atoms, 5 k-points): 49 to 91 s each on 16 vCPUs (AMD EPYC).", "Together these used 53 vCPU-hours."]}}